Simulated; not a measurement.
{"formula": "CsInO2", "space_group": "I-42d", "property": "electric field gradients and quadrupole couplings", "method": {"name": "r²SCAN", "program": "dft", "known_error": "In our tests on 74 crystals, 83 quadrupole couplings of various elements lay typically 10% from the measured ones, and within 25% four times in five, though small ones can be far off."}, "notes": ["The gradients are for atoms at rest. Vzz is the tensor's principal value of largest size. A coupling is the size of eQVzz/h, for the isotope's tabulated quadrupole moment Q (Stone, IAEA, INDC(NDS)-0833, 2021).", "Spin–orbit coupling is left out, which can move the gradients at and beside In. In our tests it moved some heavy elements' by next to nothing, and Bi's in Bi₂Se₃ by over half.", "The remaining notes are on the crystal's structure and ground state.", "The gap of an oxide of Zn, Cd, In or tetravalent Sn in r²SCAN is often half the real one."], "values": {"sites": {"Cs": {"Vzz_1e21_V_per_m2": 5.77, "asymmetry": 0.0, "isotope": "133Cs", "quadrupole_coupling_size_MHz": 0.479, "highest_NQR_line_MHz": 0.103}, "In": {"Vzz_1e21_V_per_m2": 5.71, "asymmetry": 0.0, "Vzz_axis": "along c", "isotope": "115In", "quadrupole_coupling_size_MHz": 107, "highest_NQR_line_MHz": 17.8}, "O": {"Vzz_1e21_V_per_m2": 8.28, "asymmetry": 0.35, "isotope": "17O", "quadrupole_coupling_size_MHz": 5.13, "highest_NQR_line_MHz": 1.5}}}, "structure": {"cell": {"a": 6.335, "c": 8.382}, "sites": [["Cs", "4a", 0, 0, 0], ["In", "4b", 0, 0, 0.5], ["O", "8d", 0.374, 0.25, 0.125]], "relaxed_in": "r²SCAN", "starting_structure": "a calculated one from the Alexandria database"}, "ground_state": {"method": "r²SCAN", "program": "dft", "energy_above_hull_meV_per_atom": 2, "magnetic_order": "none"}, "notes_on_the_results": {"notes": ["By Löwdin's projections, In's p orbital along the axis of Vzz holds 0.40 electrons, and the two across it 0.40 each on average. These counts move charge from anions to cations, so they compare only between sites with like neighbours, and to about 0.03 electron. In our tests an imbalance of under 0.2 electron followed the gradient poorly."]}, "run_times": {"this_property": ["r²SCAN single point with electric field gradients (8 atoms, 6×6×6 k-mesh): 10 s on 4 vCPUs (Intel Xeon).", "r²SCAN single point (8 atoms, 6×6×6 k-mesh): 10 s on 4 vCPUs (Intel Xeon).", "Together these used 80 vCPU-seconds."]}}